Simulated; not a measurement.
{"series": "Ions by the loss of NH2 from PHₙ(NH2), in the gas", "what_changes": "the number of H ligands, n", "about": "These values are gathered from the members' own records, and the series may have further members that aren't given here. A pair of members is compared in the methods that have both. The methods disagree on it if two put it in opposite orders, each by more than any stated margin, and it's otherwise too close to tell if one is within that margin. Signs are counted likewise. A percentage is null where the mean size is within the margin. Agreement between methods doesn't show that they're right.", "quantities": [{"quantity": "the threshold at 0 K of dissociative attachment, with the electron on what is lost, in eV", "methods_and_checks": ["A threshold is the least energy that an electron has to bring for the parts at rest, with no barrier or resonance calculated, and a negative one means that the step gives out energy. Single points in PySCF, in a triple-zeta basis with diffuse functions (quadruple zeta for CCSD(T)), on ωB97X-D3(BJ) structures, with a shared spin–orbit shift and, unless the value is vertical, zero-point energy. A member may never have been made. Each ion has the lowest form that any start reached. Other isomers weren't searched for, and may lie lower. Thresholds of attachment aren't checked against measurements."], "members": [{"member": "e⁻ + P(NH2) → P + NH2⁻", "note": "The methods disagree on the spin of P(NH2): the singlet is lower in ωB97M-V, by up to 0.10 eV. The relaxed P(NH2) is taken as the triplet in every method.", "ωB97M-V": 2.55, "PBE0-D3(BJ)": 2.65, "r²SCAN-D4": 2.58, "B2GP-PLYP-D3(BJ)": 2.43, "CCSD(T)": 2.27}, {"member": "e⁻ + PH(NH2) → PH + NH2⁻", "note": "PH(NH2) keeps 1 imaginary mode, of up to 79i cm⁻¹, which pushing the atoms that way didn't remove.", "ωB97M-V": 2.72, "PBE0-D3(BJ)": 2.75, "r²SCAN-D4": 2.64, "B2GP-PLYP-D3(BJ)": 2.6, "CCSD(T)": 2.5}, {"member": "e⁻ + PH2(NH2) → PH2 + NH2⁻", "ωB97M-V": 2.6, "PBE0-D3(BJ)": 2.59, "r²SCAN-D4": 2.42, "B2GP-PLYP-D3(BJ)": 2.49, "CCSD(T)": 2.44}], "agreement": {"margin": 0.05, "all methods": {"on_each_member's_sign": {"agree": 3, "disagree": 0}, "on_each_pair's_order": {"agree": 2, "disagree": 1}}, "PBE0-D3(BJ) against ωB97M-V": {"on_each_member's_sign": {"agree": 3, "disagree": 0}, "on_each_pair's_order": {"agree": 2, "disagree": 0, "too_close_to_tell": 1}, "mean_difference": 0.04, "mean_absolute_difference_as_percent_of_the_mean_size": 1.8, "mean_absolute_difference_in_changes_between_members_as_percent_of_their_mean_size": 64.7}, "r²SCAN-D4 against ωB97M-V": {"on_each_member's_sign": {"agree": 3, "disagree": 0}, "on_each_pair's_order": {"agree": 2, "disagree": 0, "too_close_to_tell": 1}, "mean_difference": -0.0767, "mean_absolute_difference_as_percent_of_the_mean_size": 3.7, "mean_absolute_difference_in_changes_between_members_as_percent_of_their_mean_size": 123.5}, "B2GP-PLYP-D3(BJ) against ωB97M-V": {"on_each_member's_sign": {"agree": 3, "disagree": 0}, "on_each_pair's_order": {"agree": 2, "disagree": 0, "too_close_to_tell": 1}, "mean_difference": -0.117, "mean_absolute_difference_as_percent_of_the_mean_size": 4.4, "mean_absolute_difference_in_changes_between_members_as_percent_of_their_mean_size": 5.9}, "CCSD(T) against ωB97M-V": {"on_each_member's_sign": {"agree": 3, "disagree": 0}, "on_each_pair's_order": {"agree": 2, "disagree": 0, "too_close_to_tell": 1}, "mean_difference": -0.22, "mean_absolute_difference_as_percent_of_the_mean_size": 8.4, "mean_absolute_difference_in_changes_between_members_as_percent_of_their_mean_size": 70.6}}}, {"quantity": "the threshold at 0 K of dissociative ionisation, in eV", "methods_and_checks": ["A threshold is the least energy that an electron has to bring for the parts at rest, with no barrier or resonance calculated, and a negative one means that the step gives out energy. Single points in PySCF, in a triple-zeta basis with diffuse functions (quadruple zeta for CCSD(T)), on ωB97X-D3(BJ) structures, with a shared spin–orbit shift and, unless the value is vertical, zero-point energy. A member may never have been made. Each ion has the lowest form that any start reached. Other isomers weren't searched for, and may lie lower. The check that follows covers only the members that are marked as within it. On 16 measured thresholds of dissociative ionisation (of halomethanes, three hydrides and three carbonyls), ωB97M-V is off by a mean of 0.25 eV (2.1%), which passes the limit of 3% that was set beforehand, as do its trends."], "members": [{"member": "e⁻ + P(NH2) → P⁺ + NH2 + 2 e⁻", "note": "The methods disagree on the spin of P(NH2): the singlet is lower in ωB97M-V, by up to 0.10 eV. The relaxed P(NH2) is taken as the triplet in every method.", "ωB97M-V": 13.47, "PBE0-D3(BJ)": 13.71, "r²SCAN-D4": 13.73, "B2GP-PLYP-D3(BJ)": 13.42, "CCSD(T)": 13.48}, {"member": "e⁻ + PH(NH2) → PH⁺ + NH2 + 2 e⁻", "note": "PH(NH2) keeps 1 imaginary mode, of up to 79i cm⁻¹, which pushing the atoms that way didn't remove.", "ωB97M-V": 13.35, "PBE0-D3(BJ)": 13.54, "r²SCAN-D4": 13.56, "B2GP-PLYP-D3(BJ)": 13.3, "CCSD(T)": 13.35}, {"member": "e⁻ + PH2(NH2) → PH2⁺ + NH2 + 2 e⁻", "ωB97M-V": 12.95, "PBE0-D3(BJ)": 13.12, "r²SCAN-D4": 13.11, "B2GP-PLYP-D3(BJ)": 12.93, "CCSD(T)": 12.95}], "agreement": {"margin": 0.05, "all methods": {"on_each_member's_sign": {"agree": 3, "disagree": 0}, "on_each_pair's_order": {"agree": 3, "disagree": 0}}, "PBE0-D3(BJ) against ωB97M-V": {"on_each_member's_sign": {"agree": 3, "disagree": 0}, "on_each_pair's_order": {"agree": 3, "disagree": 0}, "mean_difference": 0.2, "mean_absolute_difference_as_percent_of_the_mean_size": 1.5, "mean_absolute_difference_in_changes_between_members_as_percent_of_their_mean_size": 13.5}, "r²SCAN-D4 against ωB97M-V": {"on_each_member's_sign": {"agree": 3, "disagree": 0}, "on_each_pair's_order": {"agree": 3, "disagree": 0}, "mean_difference": 0.21, "mean_absolute_difference_as_percent_of_the_mean_size": 1.6, "mean_absolute_difference_in_changes_between_members_as_percent_of_their_mean_size": 19.2}, "B2GP-PLYP-D3(BJ) against ωB97M-V": {"on_each_member's_sign": {"agree": 3, "disagree": 0}, "on_each_pair's_order": {"agree": 3, "disagree": 0}, "mean_difference": -0.04, "mean_absolute_difference_as_percent_of_the_mean_size": 0.3, "mean_absolute_difference_in_changes_between_members_as_percent_of_their_mean_size": 5.8}, "CCSD(T) against ωB97M-V": {"on_each_member's_sign": {"agree": 3, "disagree": 0}, "on_each_pair's_order": {"agree": 3, "disagree": 0}, "mean_difference": 0.00333, "mean_absolute_difference_as_percent_of_the_mean_size": 0.0, "mean_absolute_difference_in_changes_between_members_as_percent_of_their_mean_size": 1.9}}}, {"quantity": "the threshold at 0 K of dissociative attachment, with the electron on what remains, in eV", "methods_and_checks": ["A threshold is the least energy that an electron has to bring for the parts at rest, with no barrier or resonance calculated, and a negative one means that the step gives out energy. Single points in PySCF, in a triple-zeta basis with diffuse functions (quadruple zeta for CCSD(T)), on ωB97X-D3(BJ) structures, with a shared spin–orbit shift and, unless the value is vertical, zero-point energy. A member may never have been made. Each ion has the lowest form that any start reached. Other isomers weren't searched for, and may lie lower. Thresholds of attachment aren't checked against measurements."], "members": [{"member": "e⁻ + P(NH2) → P⁻ + NH2", "note": "The methods disagree on the spin of P(NH2): the singlet is lower in ωB97M-V, by up to 0.10 eV. The relaxed P(NH2) is taken as the triplet in every method.", "ωB97M-V": 2.44, "PBE0-D3(BJ)": 2.42, "r²SCAN-D4": 2.34, "B2GP-PLYP-D3(BJ)": 2.41, "CCSD(T)": 2.31}, {"member": "e⁻ + PH(NH2) → PH⁻ + NH2", "note": "PH(NH2) keeps 1 imaginary mode, of up to 79i cm⁻¹, which pushing the atoms that way didn't remove.", "ωB97M-V": 2.37, "PBE0-D3(BJ)": 2.33, "r²SCAN-D4": 2.2, "B2GP-PLYP-D3(BJ)": 2.34, "CCSD(T)": 2.26}, {"member": "e⁻ + PH2(NH2) → PH2⁻ + NH2", "ωB97M-V": 2.04, "PBE0-D3(BJ)": 1.98, "r²SCAN-D4": 1.83, "B2GP-PLYP-D3(BJ)": 2.02, "CCSD(T)": 1.95}], "agreement": {"margin": 0.05, "all methods": {"on_each_member's_sign": {"agree": 3, "disagree": 0}, "on_each_pair's_order": {"agree": 2, "disagree": 0, "too_close_to_tell": 1}}, "PBE0-D3(BJ) against ωB97M-V": {"on_each_member's_sign": {"agree": 3, "disagree": 0}, "on_each_pair's_order": {"agree": 3, "disagree": 0}, "mean_difference": -0.04, "mean_absolute_difference_as_percent_of_the_mean_size": 1.8, "mean_absolute_difference_in_changes_between_members_as_percent_of_their_mean_size": 10.0}, "r²SCAN-D4 against ωB97M-V": {"on_each_member's_sign": {"agree": 3, "disagree": 0}, "on_each_pair's_order": {"agree": 3, "disagree": 0}, "mean_difference": -0.16, "mean_absolute_difference_as_percent_of_the_mean_size": 7.0, "mean_absolute_difference_in_changes_between_members_as_percent_of_their_mean_size": 27.5}, "B2GP-PLYP-D3(BJ) against ωB97M-V": {"on_each_member's_sign": {"agree": 3, "disagree": 0}, "on_each_pair's_order": {"agree": 3, "disagree": 0}, "mean_difference": -0.0267, "mean_absolute_difference_as_percent_of_the_mean_size": 1.2, "mean_absolute_difference_in_changes_between_members_as_percent_of_their_mean_size": 2.5}, "CCSD(T) against ωB97M-V": {"on_each_member's_sign": {"agree": 3, "disagree": 0}, "on_each_pair's_order": {"agree": 2, "disagree": 0, "too_close_to_tell": 1}, "mean_difference": -0.11, "mean_absolute_difference_as_percent_of_the_mean_size": 4.8, "mean_absolute_difference_in_changes_between_members_as_percent_of_their_mean_size": 10.0}}}]}